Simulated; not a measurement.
{"material": "amorphous Hf₅₅Al₂₃Zr₂₂ oxynitride with 10% N", "family": "amorphous high-κ oxides", "design": {"base": "Hf", "second": "Al", "second_percent": 23, "third": "Zr", "third_percent": 22, "fourth": null, "fourth_percent": 0, "nitrogen": 10}, "nominal_atomic_percent": {"Al": 8.23, "Hf": 19.68, "N": 6.42, "O": 57.8, "Zr": 7.87}, "method": "The learned potential PET-MAD-S 1.6 cooled 6 melts of about 101 atoms (starting temperature 4000 to 4400 K) at 89 to 870 K/ps, with its pressure corrected to DFT's, to 45% of their starting temperature, and then to 300 K in a few ps. r²SCAN+rVV10 then relaxed each glass's atoms and volume at 0 K. Springs kept the hot anions from pairing. So fast a quench leaves more disorder than a real glass has, and the composition may really crystallise or unmix. VASP then calculated the cells in r²SCAN+rVV10 at one k-point, without spin. A cell counts as relaxed if no force is over 0.15 eV/Å. A learned potential proposes how the ions follow a strain or a field, and directions in which it slides are pinned. That can leave one cell's modulus a fifth too high. The moduli are Voigt's averages, an upper bound. Neighbours are counted within 1.32 times the cation's usual distance to its three nearest anions, and their means are over the cations. The mean bond length averages each kind of bond's median. The formation energy is from the elements' crystals and molecules, whose runs had their own cutoff and k-meshes, with no correction. The electrons' responses are plain r²SCAN's. The spectrum is of independent electrons on a finer mesh, with the empty bands raised by HSE06's shift. Tauc's line is fitted where α is 30,000 to 200,000 per cm, and no gap is given where it ends well below the cells' lowest transitions. The index is at 633 nm, from ε∞ in a finite field, with that spectrum's dispersion.", "check_against_measurements": {"summary": "Against measurements on dense films and bulk glasses of oxides and oxynitrides, this method's mean error, and its root-mean-square error in a change, were: density 1% low and 5% (45 cases); Young's modulus 18% low and 21% (29 cases); index 1% high and 3% (34 cases); dielectric constant κ 3% low and 37% (76 cases); Tauc gap 13% low and 23% (31 cases, and 1 with no value). Over amorphous materials of all sorts, they were 1% high and 2% for 50 bond lengths, and 1% high and 13% for 53 coordination numbers. No formation energy or thermal conductivity was compared.", "properties": {"density": {"bar": "met", "least_change_taken_as_resolved": "12%"}, "Young's modulus": {"bar": "missed, with an error in a change of 21% (23% among films), against a bar of 11% and 64% for predicting no change", "least_change_taken_as_resolved": "26%"}, "refractive index": {"bar": "missed, with an error in a change of 4.1% among films, against a bar of 3.5% and 19% for predicting no change", "least_change_taken_as_resolved": "7%"}, "dielectric constant κ": {"bar": "missed, with an error in a change of 37% (45% among films), against a bar of 15% and 90% for predicting no change", "least_change_taken_as_resolved": "57%"}, "Tauc gap": {"bar": "missed, with an error in a change of 23%, against a bar of 9% and 39% for predicting no change", "least_change_taken_as_resolved": "26%"}, "mean bond length": {"bar": "missed, with an error in a change of 2.7% among films, against a bar of 2% and 22% for predicting no change", "least_change_taken_as_resolved": "4%"}, "mean coordination number": {"bar": "missed, with an error in a change of 13% (15% among films), against a bar of 10% and 69% for predicting no change", "least_change_taken_as_resolved": "17%"}}}, "density_g_per_cm3": {"mean": 7.51, "standard_error": 0.07, "cells": 6}, "youngs_modulus_gpa": {"mean": 150.625, "standard_error": 3.275, "cells": 6}, "refractive_index": {"mean": 2.11, "standard_error": 0.008, "cells": 4}, "static_dielectric_constant": {"mean": 18.519, "standard_error": 0.527, "cells": 4}, "tauc_gap_ev": {"mean": 4.515, "standard_error": 0.073, "cells": 4}, "mean_coordination": {"mean": 5.903, "standard_error": 0.064, "cells": 6}, "mean_bond_length_angstrom": {"mean": 2.068, "standard_error": 0.004, "cells": 6}, "formation_energy_ev_per_atom": {"mean": -3.378, "standard_error": 0.013, "cells": 6}, "reuss_lower_bound_on_youngs_modulus_gpa": 133.487, "neighbours": {"Al": {"N": {"number": 0.51, "median_distance_angstrom": 1.881}, "O": {"number": 4.041, "median_distance_angstrom": 1.815}}, "Hf": {"N": {"number": 0.79, "median_distance_angstrom": 2.125}, "O": {"number": 5.471, "median_distance_angstrom": 2.109}}, "N": {"Al": {"number": 0.641, "median_distance_angstrom": 1.881}, "Hf": {"number": 2.41, "median_distance_angstrom": 2.125}, "Zr": {"number": 0.692, "median_distance_angstrom": 2.111}}, "O": {"Al": {"number": 0.567, "median_distance_angstrom": 1.815}, "Hf": {"number": 1.865, "median_distance_angstrom": 2.109}, "Zr": {"number": 0.802, "median_distance_angstrom": 2.144}}, "Zr": {"N": {"number": 0.562, "median_distance_angstrom": 2.111}, "O": {"number": 5.833, "median_distance_angstrom": 2.144}}}, "spectrum": {"note": "Near and below the gap it includes the defect states that so fast a quench leaves.", "photon_energy_ev": [3.5, 4.0, 4.5, 5.0, 5.5, 6.0, 6.5, 7.0, 7.5], "epsilon_2": [0.0, 0.019, 0.051, 0.284, 0.922, 1.864, 2.879, 3.887, 4.645]}, "notes_on_the_results": {"remarks": ["1 of the 6 melts showed Bragg peaks at first, and ended amorphous only when cooled again, faster.", "HSE06's highest filled and lowest empty levels at Γ, which may be a defect's, lie 4.50, 4.32, 3.98, 4.68 eV apart in the cells. It puts the six levels on each side of the gap 1.00 eV further apart, on average, than r²SCAN does.", "Tauc's line is fitted to the cells' mean r²SCAN spectrum of independent electrons, raised by that much, where α is 30,000 to 200,000 cm⁻¹. α first reaches 10,000 cm⁻¹ at 4.70 eV and 100,000 cm⁻¹ at 5.50 eV.", "The cells' own indices are 2.115, 2.085, 2.118, 2.122, and those cells' mean density is 7.446 g/cm³."]}, "run_times": ["melt and quench on the learned potential PET-MAD-S 1.6 (with VASP's single points, to correct its pressure), 6 runs (98 to 103 atoms): 5,162 to 12,408 s each on 4 vCPUs (AMD EPYC).", "r²SCAN+rVV10 relaxation in VASP, 6 runs (98 to 103 atoms): 376 to 1,146 s each on 16 vCPUs (AMD EPYC).", "r²SCAN response to a field in VASP, 4 runs (98 to 103 atoms): 857 to 1,720 s each on 16 vCPUs (AMD EPYC, Intel Xeon).", "r²SCAN+rVV10 force constants in VASP, 4 runs (98 to 103 atoms): 556 to 847 s each on 16 vCPUs (AMD EPYC, Intel Xeon).", "r²SCAN+rVV10 elastic constants in VASP, 6 runs (98 to 103 atoms): 822 to 1,437 s each on 16 vCPUs (AMD EPYC, Intel Xeon).", "HSE06 levels in VASP, 4 runs (98 to 103 atoms): 154 to 280 s each on 16 vCPUs (AMD EPYC, Intel Xeon).", "r²SCAN optical spectrum in VASP, 4 runs (98 to 103 atoms): 554 to 908 s each on 16 vCPUs (AMD EPYC, Intel Xeon)."]}